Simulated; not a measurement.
{"formula": "LaPS4", "space_group": "P2_1/c", "property": "orbital make-up of the electronic states", "method": {"name": "r²SCAN+rVV10, with Löwdin's projections of the states", "program": "our DFT code", "known_error": "In our tests on 61 crystals, our DFT code and VASP agreed within 0.05 eV on a centre and 1 point on a share nine times in ten, but another choice of orbitals often changes a share by 10 to 60% of itself, and typically moves a centre by 0.1 eV, or by 0.3 for an early metal's d and 0.7 for a metal's p."}, "notes": ["Our DFT code projects the states on free atoms' orbitals, made orthogonal by Löwdin's method, and our own script averages over energy, so counts and shares are approximate.", "A shell's centre is the mean energy of the middle 80% of its filled states, over all its element's atoms, and its marks are the means around their 10% and 90% points. Its count includes its share of the bonds, so a formally empty shell has one too.", "Energies are from the valence-band top, and states are counted down to −12 eV, or −17 for La 5d, P 3p and S 3p. A shell may have gaps between its marks, so its centre is a mean and needn't be a level. Weight in a distant band can pull a mark far out, and the centre too.", "The shares of the highest filled and the lowest empty state are means over any states that are degenerate with them. Those within 0.3 eV can differ, since a flatter band nearby can outweigh that state.", "The rest of the states lies in shells that aren't named, such as most elements' outer s, or in no orbital, as between the atoms. Most metals' empty p shells aren't projected on, so their neighbours' counts and shares take in part of that weight.", "The d shell of La is wide enough to take in part of the neighbours' states, so its weight in the filled states can be too high.", "The f shell of La is empty in the free atom, so its count is mixed in from other states, and its weight in the filled states depends much on the projection.", "r²SCAN puts the empty f levels of La too low, so their share of the lowest empty states can be too high.", "The remaining notes are on the crystal's structure and ground state.", "The gap in r²SCAN+rVV10 is typically 20 to 30% too narrow, by our tests."], "caution": "The crystal's structure or ground state is in some doubt; see the notes after the results.", "values": {"filled_shells": {"La 5d": {"electrons_per_atom": 1.7, "centre_eV": null, "lower_mark_eV": null, "upper_mark_eV": -0.8}, "La 4f": {"electrons_per_atom": 0.2, "centre_eV": -1.17, "lower_mark_eV": -3.6, "upper_mark_eV": -0.3}, "P 3p": {"electrons_per_atom": 2.8, "centre_eV": null, "lower_mark_eV": null, "upper_mark_eV": -4.2}, "S 3p": {"electrons_per_atom": 4.5, "centre_eV": -2.09, "lower_mark_eV": -5.5, "upper_mark_eV": -0.5}}, "shares_within_0.3_eV_of_the_valence_band_top_percent": {"S 3p": 92, "La 5d": 3, "La 4f": 2, "the rest": 3}, "shares_within_0.3_eV_of_the_conduction_band_bottom_percent": {"La 5d": 39, "S 3p": 24, "La 4f": 9, "P 3p": 1, "the rest": 27}, "shares_of_the_highest_filled_state_percent": {"S 3p": 91, "La 5d": 3, "La 4f": 3, "P 3p": 1, "the rest": 2}, "shares_of_the_lowest_empty_state_percent": {"La 5d": 35, "S 3p": 26, "La 4f": 8, "P 3p": 1, "the rest": 31}}, "structure": {"cell": {"a": 8.713, "b": 6.448, "c": 13.427, "beta": 124.96}, "sites": [["La", "4e", 0.074, 0.2166, 0.1657], ["P", "4e", 0.212, 0.2377, 0.4657], ["S", "4e", 0.068, 0.751, 0.5951], ["S", "4e", 0.2487, 0.5249, 0.8962], ["S", "4e", 0.2548, 0.0232, 0.8837], ["S", "4e", 0.3857, 0.2484, 0.1473]], "relaxed_in": "r²SCAN+rVV10", "starting_structure": "a guess, made by putting other elements into another crystal's structure, and relaxing or resizing it with learned potentials"}, "ground_state": {"method": "r²SCAN+rVV10", "program": "our DFT code", "energy_above_hull_meV_per_atom": 51, "magnetic_order": "none"}, "notes_on_the_results": {"notes": ["Part of La 5d lies far down, among the s bands, which pull its lower mark down to −11.7 eV, and can pull its centre too, which comes out at −3.17 eV, so neither is given as a value.", "Part of P 3p lies far down, among the s bands, which pull its lower mark down to −12.5 eV, and can pull its centre too, which comes out at −7.44 eV, so neither is given as a value.", "The remaining notes are on the crystal's structure and ground state.", "The crystal lies 51 meV per atom above another structure of this formula, one from the Materials Project in space group I4_1/acd."]}, "run_times": {"this_property": ["Our DFT code, r²SCAN+rVV10 single point with density of states (24 atoms, 36 k-points, 315-point k-mesh for the density of states): 57 s on 16 vCPUs (AMD EPYC)."]}}